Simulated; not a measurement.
{"formula": "Mo2CoB2", "space_group": "Immm", "property": "plasma frequency and Fermi velocity", "method": {"name": "r²SCAN", "program": "The DFT code and BoltzTraP2 26.3.1", "known_error": "In our tests on 28 metals, its plasma frequencies missed the measured ones by 13% in the median and were mostly too high, most of all in the magnets Fe and FeSn, at 1.7 and 2.6 times the measured."}, "notes": ["BoltzTraP2 interpolated the bands from 1718 irreducible k-points. The sums over the Fermi surface are at 300 K, without spin–orbit coupling. The plasma frequency is Drude's, unscreened. All electrons are taken to have one mean free path λ, which isn't calculated. Correlations that make electrons heavier are left out."], "caution": "Some of these results are doubtful; see the notes after them.", "structure": {"cell": {"a": 3.155, "b": 4.538, "c": 7.078}, "sites": [["Mo", "4i", 0, 0, 0.2994], ["Co", "2b", 0, 0.5, 0.5], ["B", "4g", 0, 0.2942, 0]], "relaxed_in": "r²SCAN", "starting_structure": "a calculated one from the Materials Project"}, "values": {"plasma_frequency_eV": 4.14, "rms_fermi_velocity_1e5_m_per_s": 3.52, "resistivity_times_mean_free_path_1e-16_ohm_m2": 10.7, "lowest_plasma_frequency_eV": 3.63, "highest_plasma_frequency_eV": 4.7, "resistivity_times_mean_free_path_along_best_axis_1e-16_ohm_m2": 8.83, "resistivity_times_mean_free_path_along_worst_axis_1e-16_ohm_m2": 13.9}, "ground_state": {"method": "r²SCAN", "program": "dft", "energy_above_hull_meV_per_atom": 0, "magnetic_order": "none"}, "notes_on_the_results": {"notes": ["The plasma frequency is 4.70 eV along b, 4.03 along a and 3.63 along c, with a root mean square of 4.14.", "The resistivity times λ is 8.83 × 10⁻¹⁶ Ω m² along b, 10.6 along a and 13.9 along c, with a harmonic mean of 10.7.", "A check of the slopes at some points suggests that the interpolation makes the plasma frequency about 3% too low."]}, "run_times": {"this_property": ["r²SCAN single point with band energies, 4 runs (5 atoms, 864 k-points): from 15 s (bands at 320 k-points) to 23 s (bands at 677 k-points) on 4 vCPUs, summing to 70 s.", "r²SCAN single point with band energies (5 atoms, 864 k-points, bands at 1,718 k-points): 16 s on 16 vCPUs (AMD EPYC).", "BoltzTraP2, band interpolation and Boltzmann transport, 3 runs (5 atoms, 4 bands): from 5 s (249 irreducible k-points) to 17 s (1,718 irreducible k-points) on 4 vCPUs (Intel Xeon), summing to 29 s.", "Together these used 11 vCPU-minutes."]}}